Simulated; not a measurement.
{"subject": "A step of wet etching: the Si–O bond of Si(OSiH₃)₂(CH₃)–OSiH₃, attacked in water by H₃PO₄ with H₃O⁺, with 3 further water molecules", "context": "The cluster is a free molecule that stands for one site of a low-k organosilicate, with no lattice to hold it. The etchant is met in hot phosphoric acid. Clusters and etchants are crossed systematically, so this needn't be a workable etch, and one step's rate isn't a film's etch rate.", "cluster_smiles": "C[Si:1](O[SiH3])(O[SiH3])[O:2][SiH3]", "etchant_smiles": "[OH:3]P(O)(O)=O.[OH3+]", "numbered_atoms": "1 is the centre, 2 leaves it, and 3 or an atom like it attacks. Protons on N, O, S and halogens are free to move, so the names are of the starting forms.", "total_charge": 1, "method": {"search": "A learned potential (OrbMol-v2), with a correction for the solvent that we fitted to DFT, searched at random for the complexes, intermediates and saddles, with protons passing directly or by way of the other molecules. It kept only paths on which the named etchant breaks the named bond, though a water may bind the centre too, and which leave the cluster's other bonds whole. So an attack by another of the molecules, on another bond or on a capping group may be faster. Most of that search ran on a quicker network that we taught to copy the potential, which then refined the lowest. All structures are closed shells, so no path by way of radicals, or of the solid's own electrons and holes, was searched.", "structures_and_vibrations": "B3LYP-D4 in PySCF, in a C-PCM continuum of water with SMD's radii (but at least 2 Å for metals), then converged the lowest candidates, followed each saddle downhill to both its ends by relaxations in short steps, and gave the vibrations, by differences of its forces. Its basis is def2-SVP on H to F, and def2-TZVP on heavier atoms without the main groups' f functions, with diffuse functions on N, chalcogens and halogens. Every structure, vibration and energy here is from DFT or beyond. ", "energies": "Final energies are single points by PySCF, in the def2-TZVPD basis with density fitting, in SMD's continuum of water at 25 °C, with SMD18's radii for Br and I and at least 2 Å for each metal. Elements past Kr have def2's scalar-relativistic core potentials, and there is no other relativity, no spin–orbit coupling and no counterpoise correction. The second continuum is C-PCM, with 1.2 times the van der Waals radii (1.32 Å for H, and at least 2.4 Å for metals) and no surface tensions. The values in a vacuum are on the same structures. There most ions with two or more negative charges don't bind their last electrons, which only the basis holds in. CCSD(T) is a composite estimate of its basis limit in a vacuum, with ωB97M-V's solvation energy added: Hartree–Fock in quadruple zeta, MP2's correlation extrapolated from triple and quadruple zeta (both by PySCF), and Psi4's DLPNO-CCSD(T) less its local MP2 in triple zeta, with its normal cut-offs, but for a tight one on pairs and looser ones on triples. The bases are jun-cc-pV(n+d)Z for H, B to F and Al to Cl, cc-pwCVnZ for the d block, and aug-cc-pwCVnZ less its highest diffuse shell for the heavier p block, with core potentials from Cu on. The d block's outer cores and the heavier p block's d shells are correlated, and other cores are frozen. On 14 small reactions of ours, the local approximation was 0.014 eV (0.6% of their mean size) from canonical CCSD(T) on average, and at most 0.04 eV (3%), and bound every complex a little too weakly.", "charges_and_bond_orders": "Charges, Wiberg's bond orders (both in intrinsic atomic orbitals) and frontier levels are ωB97M-V's in SMD. Atoms are numbered by their lines in that point's own structure, and angles are in degrees.", "free_energies": "A free energy adds to each method's energy the zero-point and thermal terms of a rigid rotor and harmonic oscillator, with Grimme's free-rotor entropy for soft modes, at 1 mol/L. Each state is the lowest arrangement that was found for it, with no symmetry number or entropy of conformers, so values are for one bond. Changes of conformer and of hydrogen bonds, the moves of protons away from an intermediate's centre or within the reactants' and products' complexes, and a metal's uptake of water are all taken to be fast.", "barriers_and_rates": "The barrier is the largest rise in free energy along the path, from the separate reactants, their complex, or any intermediate that is reached before that rise's top. B3LYP-D4, with estimated thermal terms, judges which minima off the path are so reached. But where such a minimum seemed deep enough to raise the barrier, and its way in lay within about 30 kJ/mol of that top, ωB97M-V at 25 °C settles it for all methods. Every method's barrier is along the path that is lowest by ωB97M-V, which needn't be its own lowest. Rates are Eyring's, with no tunnelling or recrossing. The continuum is that of pure water at 25 °C at every temperature, which is a rough stand-in for a hot or concentrated bath, and its own entropy is counted in the energy. Bringing molecules together costs a gas's entropy here, so a barrier from the separate reactants probably grows too fast with temperature, by roughly 15 kJ/mol in 100 K, and these rates give no reliable activation energy."}, "known_errors": "These calculations missed their check against measurements, in every method. On 31 measured rates of molecules in water, ωB97M-V's barriers are 13 kJ/mol (17%) off on average, which is over a hundredfold in rate. It orders 49 of 53 clearly different pairs of molecules' rates rightly, but its differences are about as far off as the measured ones are large. Against 19 etch rates of Si, Ge and their compounds, each taken as one site's barrier, it's 27 kJ/mol (30%) off, and orders only 16 of 21 clear pairs rightly, so it doesn't predict selectivities. Its 22 activation energies are 30 kJ/mol (51%) too low on average. No molecule tested an oxidation, fluoride's attack on Si, or any bond of Si or Ge but Si–O, and nothing tested HfO₂, ZrO₂, a low-k film or any III–V compound but AlN. For Si–O bonds, ωB97M-V's barriers are 13 kJ/mol (19%) too high on average for four methylsiloxanes with H₃O⁺ and OH⁻, but 30 (30%) too low against six etch rates of silica. In our own tests, three new searches in place of the one, with an earlier and less thorough way of following them up, moved 102 barriers by 4 kJ/mol (6%) on average, 13 of them by over 10, and by at most 26. Converging and vibrating the structures again in a triple-zeta basis on every atom moved 21 smaller cases' barriers by 1.2 kJ/mol (1.4%) on average, and by at most 4. The forces leave out the grid's response. Adding it, on a finer grid, moved 34 structures' free energies by 0.3 kJ/mol on average (0.4% of a typical barrier), and by at most 3.", "separate_reactants": {"about": "The zero of every level is the cluster alone at 1 mol/L, and the etchant together with its waters at 1 mol/L, each in the continuum. That leaves out the coming together of H₃PO₄ and H₃O⁺ from a dilute bath, whose free energy is +10 kJ/mol by ωB97M-V at 1 mol/L, from three waters round each. The etchant's waters are arranged as in a further search, for forms with fewer hydrogen bonds, whose softer vibrations lower the free energy. ", "cluster": {"centre": "Si2", "centre's_charge": 1.84, "centre's_neighbours": [{"atoms": "Si2–O7", "group": "O(Si), which leaves", "length_ang": 1.637, "bond_order": 0.72, "charge": -1.01, "hydrogen_bonds_accepted": 0}, {"atoms": "Si2–C1", "group": "CH₃", "length_ang": 1.834, "bond_order": 0.82, "charge": -0.93, "angle_from_the_leaving_atom": 111}, {"atoms": "Si2–O3", "group": "O(Si)", "length_ang": 1.637, "bond_order": 0.72, "charge": -1.01, "hydrogen_bonds_accepted": 0, "angle_from_the_leaving_atom": 108}, {"atoms": "Si2–O5", "group": "O(Si)", "length_ang": 1.637, "bond_order": 0.72, "charge": -1.01, "hydrogen_bonds_accepted": 0, "angle_from_the_leaving_atom": 108}], "highest_filled_eV": -10.901, "lowest_empty_eV": 0.839}, "etchant_with_its_waters": {"molecules": "H₄PO₄⁺ + 4 H₂O", "highest_filled_eV": -12.009, "imaginary_modes_counted_as_real_per_cm": ["22i"]}}, "mechanism": "direct: no adduct of the new group was found to lie on the path", "lowest_path_found": [{"point": "the reactants' complex", "molecules": "Si₄CH₁₂O₃ + H₄PO₄⁺ + 4 H₂O", "free_energy_at_25_C_kJ_per_mol": {"ωB97M-V": 37.7, "PBE0-D3(BJ)": 33.3, "r²SCAN-D4": 32.5, "LC-ωPBE-D3(BJ)": 37.4, "ωB97M-V in C-PCM": 47.2}, "energy_without_thermal_terms_by_ωB97M-V_kJ_per_mol": -52.3, "centre": "Si2", "centre's_charge": 1.83, "centre's_neighbours": [{"atoms": "Si2–O7", "group": "O(Si), which leaves", "length_ang": 1.651, "bond_order": 0.7, "charge": -1.0, "hydrogen_bonds_accepted": 1}, {"atoms": "Si2–C1", "group": "CH₃", "length_ang": 1.836, "bond_order": 0.81, "charge": -0.94, "angle_from_the_leaving_atom": 111}, {"atoms": "Si2–O3", "group": "O(Si)", "length_ang": 1.646, "bond_order": 0.7, "charge": -0.99, "hydrogen_bonds_accepted": 1, "angle_from_the_leaving_atom": 108}, {"atoms": "Si2–O5", "group": "O(Si)", "length_ang": 1.617, "bond_order": 0.76, "charge": -1.0, "hydrogen_bonds_accepted": 0, "angle_from_the_leaving_atom": 107}]}, {"point": "saddle 1", "what": "Between the two ends of its descents, Si2–O13 forms, Si2–O7 breaks, H32 moves from O12 to O15 and H33 moves from O14 to O7.", "unstable_mode_per_cm": "365i", "that_mode_mostly_changes": ["O7–H33", "O14–H33"], "free_energy_at_25_C_kJ_per_mol": {"ωB97M-V": 84.7, "PBE0-D3(BJ)": 83.9, "r²SCAN-D4": 84.7, "LC-ωPBE-D3(BJ)": 81.8, "ωB97M-V in C-PCM": 100.8}, "energy_without_thermal_terms_by_ωB97M-V_kJ_per_mol": -2.6, "centre": "Si2", "centre's_charge": 1.76, "centre's_neighbours": [{"atoms": "Si2–O7", "group": "O(Si), which leaves", "length_ang": 1.814, "bond_order": 0.47, "charge": -0.92, "hydrogen_bonds_accepted": 1}, {"atoms": "Si2–C1", "group": "CH₃", "length_ang": 1.854, "bond_order": 0.82, "charge": -0.9, "angle_from_the_leaving_atom": 97}, {"atoms": "Si2–O3", "group": "O(Si)", "length_ang": 1.645, "bond_order": 0.71, "charge": -1.0, "hydrogen_bonds_accepted": 0, "angle_from_the_leaving_atom": 94}, {"atoms": "Si2–O5", "group": "O(Si)", "length_ang": 1.651, "bond_order": 0.7, "charge": -0.99, "hydrogen_bonds_accepted": 0, "angle_from_the_leaving_atom": 90}, {"atoms": "Si2–O13", "group": "O(P)", "length_ang": 2.027, "bond_order": 0.33, "charge": -0.96, "hydrogen_bonds_accepted": 0, "angle_from_the_leaving_atom": 175}], "other_changing_bonds": [{"atoms": "O7–H33", "length_ang": 1.264, "bond_order": 0.36}, {"atoms": "O12–H32", "length_ang": 1.047, "bond_order": 0.61}, {"atoms": "O14–H33", "length_ang": 1.157, "bond_order": 0.47}, {"atoms": "O15–H32", "length_ang": 1.463, "bond_order": 0.22}]}, {"point": "the products' complex", "molecules": "Si₃CH₁₁PO₆ + SiH₄O + H₃O⁺ + 3 H₂O", "free_energy_at_25_C_kJ_per_mol": {"ωB97M-V": 42.5, "PBE0-D3(BJ)": 34.2, "r²SCAN-D4": 40.5, "LC-ωPBE-D3(BJ)": 40.0, "ωB97M-V in C-PCM": 58.5}, "energy_without_thermal_terms_by_ωB97M-V_kJ_per_mol": -54.1, "centre": "Si2", "centre's_charge": 1.84, "centre's_neighbours": [{"atoms": "Si2–O7", "group": "OH(Si), which leaves", "length_ang": 4.084, "bond_order": 0, "charge": -0.86, "hydrogen_bonds_accepted": 1}, {"atoms": "Si2–C1", "group": "CH₃", "length_ang": 1.828, "bond_order": 0.84, "charge": -0.93}, {"atoms": "Si2–O3", "group": "O(Si)", "length_ang": 1.641, "bond_order": 0.72, "charge": -1.0, "hydrogen_bonds_accepted": 1}, {"atoms": "Si2–O5", "group": "O(Si)", "length_ang": 1.617, "bond_order": 0.76, "charge": -1.0, "hydrogen_bonds_accepted": 0}, {"atoms": "Si2–O11", "group": "O(P)", "length_ang": 1.663, "bond_order": 0.66, "charge": -0.96, "hydrogen_bonds_accepted": 0}]}], "barrier": {"at_25_C_kJ_per_mol": {"ωB97M-V": 84.7, "PBE0-D3(BJ)": 83.9, "r²SCAN-D4": 84.7, "LC-ωPBE-D3(BJ)": 81.8, "ωB97M-V in C-PCM": 100.8}, "range_over_the_methods_kJ_per_mol": 19.0, "that_range_as_percent_of_ωB97M-V's_barrier": 22, "by_ωB97M-V_it_runs": "from the separate reactants to saddle 1", "its_parts_by_ωB97M-V_kJ_per_mol": {"energy_in_a_vacuum": 28.0, "the_continuum": -30.5, "zero_point_energy": 13.9, "thermal_enthalpy": -8.2, "minus_T_times_entropy": 81.5}, "the_same_rise_by_the_structures'_B3LYP-D4_kJ_per_mol": 87.5}, "rates": [{"celsius": 25, "barrier_by_ωB97M-V_kJ_per_mol": 84.7, "log10_of_the_rate_per_second_with_1_mol_per_L_of_etchant_with_its_parts_together": {"ωB97M-V": -2.0, "PBE0-D3(BJ)": -1.9, "r²SCAN-D4": -2.0, "LC-ωPBE-D3(BJ)": -1.5, "ωB97M-V in C-PCM": -4.9}}, {"celsius": 80, "barrier_by_ωB97M-V_kJ_per_mol": 98.3, "log10_of_the_rate_per_second_with_1_mol_per_L_of_etchant_with_its_parts_together": {"ωB97M-V": -1.7, "PBE0-D3(BJ)": -1.6, "r²SCAN-D4": -1.7, "LC-ωPBE-D3(BJ)": -1.2, "ωB97M-V in C-PCM": -4.1}}, {"celsius": 160, "barrier_by_ωB97M-V_kJ_per_mol": 117.6, "log10_of_the_rate_per_second_with_1_mol_per_L_of_etchant_with_its_parts_together": {"ωB97M-V": -1.2, "PBE0-D3(BJ)": -1.1, "r²SCAN-D4": -1.2, "LC-ωPBE-D3(BJ)": -0.9, "ωB97M-V in C-PCM": -3.2}}], "net_reaction": {"about": "That bond's reaction with the neutral reagent, between separate molecules in the continuum with no explicit water, each at 1 mol/L but for water, which is pure. Against eight measured equilibria, ωB97M-V's net reactions are 28 kJ/mol (109%) too favourable for the four in which HF replaces a borate's OH, and 6 (47%) off on average for the rest.", "smiles": "C[Si](O[SiH3])(O[SiH3])O[SiH3] + O=P(O)(O)O >> C[Si](O[SiH3])(O[SiH3])OP(=O)(O)O + O[SiH3]", "free_energy_at_25_C_kJ_per_mol": {"ωB97M-V": 7.2, "PBE0-D3(BJ)": 9.1, "r²SCAN-D4": 9.4, "LC-ωPBE-D3(BJ)": 6.7, "CCSD(T)": 9.0, "ωB97M-V in C-PCM": 10.6}, "energy_without_thermal_terms_by_ωB97M-V_kJ_per_mol": -2.3}, "other_saddles_or_held_points": {"about": "These are the structures' own B3LYP-D4 energies, with no thermal terms, above the reactants' complex. None is on the paths above.", "list": [{"between": ["the reactants' complex", "an adduct"], "is_a_saddle": true, "energy_kJ_per_mol": 60.8, "changing_bonds_ang": ["Si–O 2.08", "O–H 1.36", "O–H 1.07", "O–H 1.09", "O–H 1.42"]}, {"between": ["the reactants' complex", "an adduct"], "is_a_saddle": true, "energy_kJ_per_mol": 61.1, "changing_bonds_ang": ["Si–O 1.96", "O–H 1.21", "O–H 1.21", "O–H 1.58"]}, {"between": ["an adduct", "an adduct"], "is_a_saddle": true, "energy_kJ_per_mol": 63.3, "changing_bonds_ang": ["O–H 1.22", "O–H 1.19"]}, {"between": ["the products' complex", "a side reaction's product"], "is_a_saddle": true, "energy_kJ_per_mol": 78.3, "changing_bonds_ang": ["Si–O 1.90", "Si–O 1.89", "O–H 1.04", "O–H 1.15", "O–H 1.27", "O–H 1.48"]}]}, "starts_in_the_search": 9529, "series": ["Si(OSiH₃)₂R–OSiH₃, in which what changes is the group R on the centre", "Si–OSiH₃, with OSiH₃ or CH₃ on the centre, in which what changes is the number of CH₃ groups on the centre", "Si(OSiH₃)₂(CH₃)–OSiH₃ with each etchant"], "structures_ang": {"the separate cluster": ["C -0.436 2.514 -1.015", "Si -0.142 0.832 -0.345", "O -1.552 0.116 0.077", "Si -2.288 -0.923 1.121", "O 0.814 0.897 0.982", "Si 1.932 0.108 1.898", "O 0.594 -0.116 -1.459", "Si 0.783 -1.652 -2.021", "H 0.515 2.979 -1.320", "H -0.908 3.155 -0.255", "H -1.099 2.469 -1.893", "H -1.984 -0.538 2.520", "H -1.806 -2.304 0.877", "H -3.748 -0.852 0.884", "H 2.375 1.025 2.972", "H 1.325 -1.108 2.493", "H 3.090 -0.284 1.059", "H -0.543 -2.267 -2.273", "H 1.557 -1.586 -3.281", "H 1.519 -2.465 -1.022"], "the reactants' complex": ["C -0.217 -0.311 3.938", "Si -0.146 -0.108 2.115", "O -1.052 1.178 1.632", "Si -0.889 2.748 1.112", "O -0.708 -1.392 1.309", "Si -1.169 -2.961 1.143", "O 1.403 0.140 1.598", "Si 2.723 1.068 2.008", "O -2.611 -0.475 -1.759", "P -1.147 -0.348 -2.177", "O -1.203 -0.189 -3.725", "O -0.494 0.875 -1.499", "O -0.352 -1.636 -1.839", "O 1.918 -1.336 -0.723", "O 1.924 1.090 -2.131", "O 1.153 0.313 -4.737", "O -3.407 0.065 0.531", "H -1.257 -0.458 4.271", "H 0.377 -1.182 4.256", "H 0.181 0.584 4.443", "H 0.426 2.936 0.463", "H -0.990 3.643 2.289", "H -1.993 3.032 0.172", "H -2.360 -3.024 0.269", "H -1.500 -3.517 2.477", "H -0.059 -3.740 0.547", "H 2.259 2.272 2.737", "H 3.626 0.271 2.869", "H 3.409 1.447 0.756", "H -2.930 -0.246 -0.771", "H -0.307 -0.030 -4.175", "H 1.767 -0.945 0.166", "H 0.527 1.026 -1.722", "H 2.436 -2.144 -0.585", "H 0.566 -1.543 -1.378", "H 1.849 0.883 -3.090", "H 2.255 0.263 -1.722", "H 1.145 0.982 -5.442", "H 1.609 -0.455 -5.118", "H -4.102 0.741 0.484", "H -2.658 0.485 1.007"], "saddle 1": ["C -2.135 -0.362 0.405", "Si -0.294 -0.494 0.584", "O 0.633 -0.401 -0.771", "Si 2.080 -0.864 -1.388", "O 0.474 -0.419 2.043", "Si 1.216 0.700 2.997", "O -0.220 -2.305 0.649", "Si 0.436 -3.222 1.883", "O 1.594 2.536 -0.777", "P 0.067 2.601 -0.353", "O -0.250 4.014 0.215", "O -0.710 2.577 -1.681", "O -0.264 1.531 0.648", "O -0.961 -3.375 -1.393", "O -0.649 0.824 -3.466", "O 0.344 4.557 2.650", "O -2.076 -1.476 -2.832", "H -2.611 -1.340 0.256", "H -2.557 0.096 1.313", "H -2.390 0.296 -0.439", "H 3.190 -0.324 -0.567", "H 2.174 -0.333 -2.768", "H 2.184 -2.344 -1.425", "H 2.211 1.489 2.232", "H 1.916 -0.060 4.060", "H 0.231 1.610 3.627", "H 0.252 -4.630 1.451", "H -0.284 -3.003 3.155", "H 1.881 -2.954 2.048", "H 2.216 2.354 -0.049", "H -0.001 4.197 1.192", "H -0.630 1.794 -2.371", "H -0.602 -2.878 -0.412", "H -1.390 -2.673 -1.980", "H -0.184 -3.709 -1.874", "H 0.250 0.562 -3.720", "H -1.114 -0.014 -3.226", "H -0.036 3.907 3.264", "H 1.303 4.502 2.796", "H -2.462 -1.817 -3.656", "H -2.833 -1.149 -2.317"], "the products' complex": ["C 0.473 2.444 -2.396", "Si 0.022 1.277 -1.062", "O -0.757 -0.047 -1.639", "Si -2.149 -0.881 -1.256", "O -0.908 1.916 0.096", "Si -1.543 3.171 0.952", "O -0.497 -0.276 2.679", "Si -2.123 -0.249 3.035", "O 0.937 -1.405 0.883", "P 2.095 -0.493 0.346", "O 1.424 0.744 -0.344", "O 2.901 0.092 1.550", "O 2.991 -1.251 -0.561", "O 1.928 -2.830 -2.288", "O 0.191 -3.686 -0.606", "O 0.663 -1.207 -3.812", "O 1.430 1.538 3.187", "H 1.098 1.945 -3.152", "H 1.036 3.298 -1.986", "H -0.434 2.828 -2.889", "H -2.286 -1.954 -2.262", "H -2.038 -1.454 0.101", "H -3.305 0.042 -1.319", "H -0.948 4.444 0.479", "H -3.010 3.194 0.753", "H -1.230 2.974 2.385", "H -2.872 0.578 2.060", "H -2.585 -1.651 2.956", "H -2.321 0.299 4.398", "H 0.320 -1.000 1.591", "H 0.100 0.471 2.944", "H 2.385 0.680 2.188", "H 1.222 -3.271 -1.688", "H 0.076 -0.759 -3.168", "H 1.422 -2.225 -2.949", "H 0.408 -4.527 -0.173", "H 0.364 -2.990 0.063", "H 0.070 -1.622 -4.459", "H 2.420 -2.202 -1.651", "H 1.750 1.589 4.103", "H 1.282 2.457 2.909"]}, "run_times": ["search by a learned potential (OrbMol-v2) plus a model of solvation (41 atoms): 1,114 s on 32 vCPUs (Intel Xeon).", "convergence of saddles, with the descents to their ends, by B3LYP-D4 in C-PCM water, in PySCF, 7 runs (41 atoms): 923 to 15,918 s each on 16 vCPUs (AMD EPYC).", "relaxation of the lowest candidates by B3LYP-D4 in C-PCM water, in PySCF, 3 runs (41 atoms): 354 to 1,826 s each on 16 vCPUs (AMD EPYC, Intel Xeon).", "vibrations by B3LYP-D4 in C-PCM water, in PySCF, 8 runs (41 atoms): 1,008 to 1,944 s each on 32 vCPUs (AMD EPYC, Intel Xeon).", "def2-TZVPD single points in PySCF, in four functionals in SMD water, and in ωB97M-V also in C-PCM and a vacuum, 4 runs (41 atoms): 750 to 1,218 s each on 16 vCPUs (AMD EPYC).", "search by a learned potential (OrbMol-v2) plus a model of solvation, 4 runs (20 to 22 atoms): 329 to 1,065 s each on 16 vCPUs (AMD EPYC, Intel Xeon).", "relaxation of the lowest candidates by B3LYP-D4 in C-PCM water, in PySCF, 4 runs (20 to 22 atoms): 169 to 529 s each on 8 vCPUs (AMD EPYC).", "vibrations by B3LYP-D4 in C-PCM water, in PySCF, 4 runs (20 to 22 atoms): 319 to 567 s each on 16 vCPUs (AMD EPYC, Intel Xeon).", "def2-TZVPD single points in PySCF, in four functionals in SMD water, and in ωB97M-V also in C-PCM and a vacuum, 6 runs (6 to 22 atoms): 39 to 612 s each on 4 vCPUs (AMD EPYC, Intel Xeon).", "search by a learned potential (OrbMol-v2) plus a model of solvation, 2 runs (6 to 8 atoms): 18 to 161 s each on 4 vCPUs (AMD EPYC).", "relaxation of the lowest candidates by B3LYP-D4 in C-PCM water, in PySCF, 2 runs (6 to 8 atoms): 17 to 66 s each on 4 vCPUs (AMD EPYC).", "vibrations by B3LYP-D4 in C-PCM water, in PySCF, 2 runs (6 to 8 atoms): 21 to 79 s each on 4 vCPUs (AMD EPYC)."]}